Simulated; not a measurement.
{"formula": "Y2Pd4GaAl3", "space_group": "P-4m2", "property": "Bader charges", "method": {"name": "r²SCAN, with Bader's analysis of the density", "program": "our DFT code", "known_error": "In our tests on over 100 crystals, our DFT code's and VASP's mean charges of an element differed by 0.01 e in the median, and by about 0.3 e at most, in perchlorates, where our DFT code's match a calculation with all the electrons."}, "notes": ["Sites are numbered by element in the order of the structure's list, and are given only where an element's atoms differ by 0.05 e or more.", "A Bader charge is not an oxidation state: in a salt it's usually smaller, and in an alloy it also counts how the atoms share the space.", "Our own script averages the atoms' charges, and gives any maximum of the density on a bond between two like atoms of a non-metal or metalloid to those atoms.", "Electrons between the atoms, as in an electride, count as an atom's unless the density has a maximum there."], "structure": {"cell": {"a": 4.266, "c": 10.088}, "sites": [["Y", "2g", 0, 0.5, 0.2511], ["Pd", "1a", 0, 0, 0], ["Pd", "1b", 0.5, 0.5, 0], ["Pd", "2g", 0, 0.5, 0.6334], ["Ga", "1c", 0.5, 0.5, 0.5], ["Al", "1d", 0, 0, 0.5], ["Al", "2g", 0, 0.5, 0.8734]], "relaxed_in": "r²SCAN", "starting_structure": "a calculated one from the Alexandria database"}, "values": {"mean_charges_e": {"Y": 1.78, "Pd": -2.05, "Ga": 0.06, "Al": 1.52}, "charges_of_unlike_sites_e": {"Pd1": -1.81, "Pd2": -1.81, "Pd3": -2.29, "Al1": 1.45, "Al2": 1.56}, "mean_basin_volumes_Å3": {"Y": 16.1, "Pd": 27.0, "Ga": 16.3, "Al": 9.0}}, "ground_state": {"method": "r²SCAN", "program": "our DFT code", "energy_above_hull_meV_per_atom": 57, "magnetic_order": "none"}, "run_times": {"this_property": ["Our DFT code, r²SCAN single point with Bader charges (10 atoms, 486 k-points): 48 s on 4 vCPUs (AMD EPYC)."]}}